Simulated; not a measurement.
{"title": "A matched pair for the selective deposition of Mo: MoOCl₄, with hexyne as the inhibitor, on TiN(100) and on SiO₂", "precursor": "MoOCl₄ [tetrachlorooxomolybdenum]", "inhibitor": "hexyne [3-hexyne]", "co-reactant": "H₂ [hydrogen]", "series": ["Selective deposition: each precursor, after hexyne [3-hexyne], on two surfaces. The first is bare TiN(100), and the second is amorphous SiO₂ with 4.1 OH per nm²", "Selective deposition: MoOCl₄ [tetrachlorooxomolybdenum], after each inhibitor, on two surfaces. The first is bare TiN(100), and the second is amorphous SiO₂ with 4.1 OH per nm²"], "method": "Plane-wave PAW DFT, on periodic slabs. Learned potentials quenched any glass and proposed the poses and paths, and r²SCAN+rVV10 refined the lowest, so it gives the structures, bond lengths and charges. The other functionals' energies are single points on those structures, with hybrids only where the slab has a gap. A lower pose or path may exist, and only a few sorts of first reaction were searched. On a layer those were up to three sorts at what is left of the surface, and one attack on the inhibitor.", "known_errors": "Such calculations failed our test of whether they predict a measured selectivity. A kinetic rule, which we fixed beforehand, turned their energies into a call of growth on one surface, on the other, or with no selectivity. It was right for 22 of 50 published cases (44%), where always saying “no selectivity” is right for 25. Of the 25 selective cases it got 6 and had 3 backwards, and it called 9 of the other 25 selective. Where all the functionals agreed it was right for 19 of 38. On 24 further cases it got 11, as does that same guess. This tests the slabs, the energies and that rule together, and says nothing of any one energy's accuracy. The simpler comparisons of rates that are given here weren't tested themselves, and neither they nor the methods' agreement should be read as a forecast of whether or where a film grows. Each surface is one small, ideal patch, which is taken to stay as it is. A rate is that of the most reactive site that was found, however scarce, so a face with few such sites can seem as reactive as one with many. Steps, grain boundaries, dirt, later reactions, the precursor's decomposition in the gas and the growth of nuclei are left out, so a ratio of first steps' rates isn't a film's selectivity. This method's transition states missed our check against measurements: r²SCAN+rVV10 put 18 of 19, mostly of small molecules on silicon and metals, lower against the gas than experiments do, and was off by 0.38 eV on average (76% of their mean size, or 3.7 decades in a rate at 250 °C), and rev-vdW-DF2 by 0.30 eV (59%). A second check judged r²SCAN+rVV10's mean errors by pass marks that we fixed beforehand. Its measurements are mostly of small molecules, and its desorptions mostly of weakly bound ones, near 200 K. The 55 free-energy barriers to desorption from metals were 22% off, mostly too high, which passes, but is no better than guessing one value for all (rev-vdW-DF2 was 30% off, mostly too low, and misses). Without Au and Ag r²SCAN+rVV10's error is 32%, which would miss. The 31 on bare oxides and graphite were 18% off, which passes (rev-vdW-DF2 was 29% off, and misses). The 20 prefactors of desorption were 1.5 decades off, mostly too high, which only just passes, but is no better than guessing one value for all. The 16 free-energy barriers to a first reaction on metals were 26% off, mostly too low, which misses (rev-vdW-DF2 was 26% off, mostly too low, and misses). The 14 free-energy barriers to a layer's decomposition on metals were 51% off, mostly too high, which misses, and is no better than guessing one value for all (rev-vdW-DF2 was 50% off, and misses). The worst was four times too high, in a perfect layer that left its fragments no free site, and 3 more layers gave no value. The 10 chances that a precursor reacts at a collision were 4.2 decades off, too high in 8, which misses, and is no better than guessing one value for all (rev-vdW-DF2 was 4.0 decades off, too high in 8, and misses). About half of those references are our estimates from the dose that saturates a face, whereas the calculation is for its best site. The 12 chances that H₂ or CH₄ reacts at a collision with a metal were 1.6 decades off, too high in 12, which passes (rev-vdW-DF2 was 1.0 decades off, too high in 10, and passes). The 43 full layers' densities were 27% off, which misses. On metals the outcome was right for 42 of 43 molecules that react on heating, and 18 of 27 that leave whole, which misses. Another 5 of its slowest cases hadn't ended. No rate was checked for a precursor of Mo, Ru or Hf, on a native oxide, or for any precursor on a layer. The SiO₂ slab isn't in its lowest form. The values here count from the slab as it was prepared, unless they say otherwise.", "definitions": "Energies are electronic ones, in eV, with no zero-point term. A binding energy, a top and a reaction energy count from the surface and the molecule apart, and are negative where they lie lower. A reaction's top is its highest saddle, or what stands in for one, and its products may lie higher still. Its barrier is that top above the whole molecule's bound state, as it's given. No barrier was searched between that state and the gas or a path's start, so the desorption barrier is taken as the binding's size. A reaction's values are those of the site where its path was followed, and its product may lie lower at another. A table of the fastest reaction's rates takes each method's own fastest at each temperature. But on a layer each reaction's way in from the gas was followed too, and gives the top where it's the harder step. A layer's loss counts from the intact layer, with any co-reactant apart. It's that of one of the better-held molecules, so a weaker one may go sooner, and the last ones later. A method that has no value for it is given r²SCAN+rVV10's in the fates. Those and the uptakes are a freshly dosed layer's, before any co-reactant. A star marks what is bound to the surface, and ·H a molecule or ligand that has taken up a hydrogen.", "rates": {"about": "Rates are by transition-state theory, from each named method's energies on r²SCAN+rVV10's structures, with a value for each temperature. The spread is the range of the methods' logarithms. rev-vdW-DF2 and optB88-vdW are close kin, so their agreement shows little. Gases are ideal, with their translation, rigid rotation, symmetry number and spin. Calculated vibrations are r²SCAN+rVV10's harmonic ones, of the whole molecule and of the surface's light atoms that it engages. A small imaginary one counts as real, and any under 50 cm⁻¹ is raised to that. Vibrations from the clean face are r²SCAN+rVV10's harmonic ones for the same sort of state without the inhibitor, so they leave out any entropy that crowding takes. Estimated vibrations come from a rule of ours, which turns a gas's rigid motions into soft vibrations and is fitted to calculated ones, so their prefactors are only typical ones. On 919 calculated states, most of them outside that fit, it misses the free energy's thermal part by 12% on average (about 13-fold in a rate at 280 °C), and by far more with bulky ligands, so it's shifted to match a like calculated state where there is one. Every site is taken to cover 0.2 nm², to match the calculated one, to ignore its neighbours and to trap each molecule that strikes it while it's empty. Desorption follows from that by detailed balance. “At once” marks a constant over kT/h, about 10¹³ s⁻¹, where this theory fails and no spread is given. A reaction's rate is how fast an unreacted site is converted for good, if that were its only reaction. A product can fall back until its by-product leaves, or until a further step uses it up, which is assumed to take a second. Only the time that a site spends unreacted is counted, so a rate can exceed that step's. A reaction with no barrier, whose product lies below the bound molecule, is taken straight from the gas, with no wait as that molecule, so its rate is an upper limit. A layer's group that leaves as a molecule counts as lost only once it's in the gas. An H atom that splits off an arriving molecule on a metal is assumed not to return. The rate includes the wait for a molecule, so it can't exceed the collisions, and methods that all reach that limit may still differ on the barrier. Tunnelling, other conformers and a weakly bound molecule's free gliding are left out, so the spread isn't the whole error. These are single steps on an ideal face, and not rates of growth.", "celsius": [250, 400, 550], "pressures_Pa": {"precursor": 10, "inhibitor": 100, "co-reactant": 100}}, "surfaces": {"TiN(100)": {"is": "bare TiN(100)", "work_function_eV": {"r²SCAN+rVV10": 2.79}}, "SiO₂": {"is": "amorphous SiO₂ with 4.1 OH per nm²", "note": "This is one patch of 1.5 nm² of one glass, whose sites differ from each other and from other patches'. It has strained small rings, and hollows about 5 Å deep.", "slab's_band_edges_from_the_vacuum_eV": {"r²SCAN+rVV10": {"highest_filled": -8.15, "lowest_empty": -1.93}, "HSE06-D3(BJ)": {"highest_filled": -9.09, "lowest_empty": -1.75}}}}, "precursor_on_the_clean_surfaces": {"TiN(100)": {"cell": "1.16 nm², 104 atoms before the gas, 3×3 k-points and 540 eV", "doubts": ["Some of these results are doubtful; see the notes after them."], "whole_molecule": {"shortest_distances_Å": {"its O to the face's Ti": 1.75, "its Cl to the face's Ti": 2.41, "its Mo to the face's N": 2.2}, "its_most_stretched_bond": "Mo–O, by 22%", "bader_charge_of_the_bound_molecule_e": -1.71, "binding_energy_eV": {"r²SCAN+rVV10": -6.12, "rev-vdW-DF2": -5.04, "optB88-vdW": -5.32, "spread": "1.08 eV (18%)"}, "vibrations": "calculated", "desorption": {"log10_prefactor_per_second_at_400_C": 18.3, "log10_rate_constant_per_second": {"r²SCAN+rVV10": [-39.4, -26.5, -18.4], "rev-vdW-DF2": [-29.1, -18.5, -11.8], "optB88-vdW": [-31.7, -20.5, -13.5], "spread": [10.3, 8.0, 6.6]}}}, "fastest_reaction_by_r²SCAN+rVV10_at_400_C": {"equation": "MoOCl₄ → MoOCl₃* + Cl*", "doubts": ["Some of these results are doubtful; see the notes after them."], "sort": "scission of its Mo–Cl bond", "lengths_at_its_top_Å": {"Mo–Cl, parting": 3.35}, "bader_charge_of_the_gas's_atoms_at_its_end_e": -2.06, "barrier_eV": {"r²SCAN+rVV10": 0.66, "rev-vdW-DF2": 0.57, "optB88-vdW": 0.55, "spread": "0.11 eV (17%)"}, "top_eV": {"r²SCAN+rVV10": -5.46, "rev-vdW-DF2": -4.47, "optB88-vdW": -4.76, "spread": "0.99 eV (18%)"}, "reaction_energy_eV": {"r²SCAN+rVV10": -6.42, "rev-vdW-DF2": -5.38, "optB88-vdW": -5.67, "spread": "1.04 eV (16%)"}, "vibrations": "calculated", "log10_prefactor_per_second_at_400_C": 12.6, "notes_on_the_results": {"doubts": ["By r²SCAN+rVV10 at 400 °C its product mostly falls back, so its rate rests on the assumed further step, and would be higher if that is quicker."]}}, "log10_rate_of_the_fastest_reaction_per_site_per_second": {"r²SCAN+rVV10": [2.8, 2.1, 1.7], "rev-vdW-DF2": [3.1, 2.4, 2.0], "optB88-vdW": [3.2, 2.5, 2.1], "spread": [0.4, 0.4, 0.4]}, "notes_on_the_results": {"doubts": ["The bound molecule has a bond far longer than in the gas (Mo–O, by 22%), so it's only loosely called whole."]}}, "SiO₂": {"cell": "1.45 nm², 101 atoms before the gas, 1×1 k-points and 540 eV", "whole_molecule": {"shortest_distances_Å": {"its Mo to the face's O": 2.42, "its Cl to the face's H": 2.36}, "its_most_stretched_bond": "Mo–Cl, by 4%", "bader_charge_of_the_bound_molecule_e": -0.02, "binding_energy_eV": {"r²SCAN+rVV10": -0.96, "rev-vdW-DF2": -0.78, "optB88-vdW": -0.95, "HSE06-D3(BJ)": -0.97, "ωB97M-V": -0.99, "spread": "0.21 eV (22%)"}, "vibrations": "calculated", "desorption": {"log10_prefactor_per_second_at_400_C": 17.2, "log10_rate_constant_per_second": {"r²SCAN+rVV10": [9.2, 11.0, 12.1], "rev-vdW-DF2": [10.9, 12.3, 13.2], "optB88-vdW": [9.3, 11.0, 12.1], "HSE06-D3(BJ)": [9.0, 10.9, 12.0], "ωB97M-V": [8.9, 10.7, 11.9], "spread": [2.0, 1.6, 1.3]}}}, "fastest_reaction_by_r²SCAN+rVV10_at_400_C": {"equation": "O–H* + MoOCl₄ → O–MoOCl₃* + HCl", "doubts": ["Some of these results are doubtful; see the notes after them."], "sort": "exchange of its Cl with the face's O–H", "lengths_at_its_top_Å": {"O–Mo, forming": 3.18}, "barrier_eV": {"r²SCAN+rVV10": 0.66, "rev-vdW-DF2": 0.58, "optB88-vdW": 0.61, "HSE06-D3(BJ)": 0.63, "ωB97M-V": 0.68, "spread": "0.10 eV (15%)"}, "top_eV": {"r²SCAN+rVV10": -0.3, "rev-vdW-DF2": -0.2, "optB88-vdW": -0.33, "HSE06-D3(BJ)": -0.34, "ωB97M-V": -0.31, "spread": "0.14 eV (47%)"}, "reaction_energy_with_the_by_product_in_the_gas_eV": {"r²SCAN+rVV10": 0.03, "rev-vdW-DF2": 0.08, "optB88-vdW": -0.03, "HSE06-D3(BJ)": -0.04, "ωB97M-V": -0.06, "spread": "0.14 eV"}, "the_same_with_the_product_settled_to_a_lower_form_which_the_rates_do_not_use_eV": {"r²SCAN+rVV10": -0.5, "rev-vdW-DF2": -0.35, "optB88-vdW": -0.5, "HSE06-D3(BJ)": -0.54, "ωB97M-V": -0.63, "spread": "0.28 eV (56%)"}, "desorption_barrier_of_the_by_product_eV": {"r²SCAN+rVV10": 0.5, "rev-vdW-DF2": 0.4, "optB88-vdW": 0.44, "HSE06-D3(BJ)": 0.42, "ωB97M-V": 0.36, "spread": "0.14 eV (28%)"}, "vibrations": "calculated", "log10_prefactor_per_second_at_400_C": 13.0, "notes_on_the_results": {"doubts": ["Its top is that of an earlier step, on the one way that DFT traced back from its path's start, and another way might be lower."]}}, "log10_rate_of_the_fastest_reaction_per_site_per_second": {"r²SCAN+rVV10": [1.4, 1.0, 0.8], "rev-vdW-DF2": [0.5, 0.3, 0.2], "optB88-vdW": [1.8, 1.3, 1.0], "HSE06-D3(BJ)": [1.9, 1.4, 1.1], "ωB97M-V": [1.6, 1.1, 0.9], "spread": [1.4, 1.1, 0.9]}, "other_reactions": [{"equation": "O–H* + MoOCl₄ → O–MoCl₄(OH)*", "doubts": ["Some of these results are doubtful; see the notes after them."], "r²SCAN+rVV10": {"top_eV": -0.11, "reaction_energy_eV": -0.13}, "notes_on_the_results": {"doubts": ["At 400 °C its product mostly falls back.", "Its product is only a shoulder just past the saddle, and no settled form of it was found."]}}]}}, "inhibitor_on_the_clean_surfaces": {"TiN(100)": {"cell": "1.16 nm², 104 atoms before the gas, 3×3 k-points and 510 eV", "whole_molecule": {"shortest_distances_Å": {"its C to the face's Ti": 2.04}, "its_most_stretched_bond": "C–C, by 9%", "bader_charge_of_the_bound_molecule_e": -0.81, "binding_energy_eV": {"r²SCAN+rVV10": -1.14, "rev-vdW-DF2": -0.75, "optB88-vdW": -0.95, "spread": "0.39 eV (34%)"}, "vibrations": "calculated", "desorption": {"log10_prefactor_per_second_at_400_C": 17.6, "log10_rate_constant_per_second": {"r²SCAN+rVV10": [7.4, 9.7, 11.1], "rev-vdW-DF2": [11.1, 12.6, "at once"], "optB88-vdW": [9.1, 11.1, 12.2], "spread": [3.7, 2.9, null]}}}, "fastest_reaction_by_r²SCAN+rVV10_at_400_C": {"equation": "hexyne → C₆H₉* + H*, by C–H scission, on the face's metal atoms", "doubts": ["Some of these results are doubtful; see the notes after them."], "sort": "scission of one of its C–H bonds on the face's metal atoms", "lengths_at_its_top_Å": {"C–H, parting": 1.64}, "bader_charge_of_the_gas's_atoms_at_its_end_e": -1.1, "barrier_eV": {"r²SCAN+rVV10": 1.34, "rev-vdW-DF2": 1.21, "optB88-vdW": 1.23, "spread": "0.13 eV (10%)"}, "top_eV": {"r²SCAN+rVV10": 0.21, "rev-vdW-DF2": 0.46, "optB88-vdW": 0.28, "spread": "0.25 eV (119%)"}, "reaction_energy_eV": {"r²SCAN+rVV10": -0.83, "rev-vdW-DF2": -0.46, "optB88-vdW": -0.69, "spread": "0.37 eV (45%)"}, "vibrations": "calculated", "log10_prefactor_per_second_at_400_C": 13.7, "notes_on_the_results": {"doubts": ["By r²SCAN+rVV10 at 400 °C its H could return within a second, so its rate holds only if that H is carried off.", "Its reaction energy is that of a lower form of the product, to which no way was calculated."]}}, "log10_rate_of_the_fastest_reaction_per_site_per_second": {"r²SCAN+rVV10": [0.0, 0.3, 0.5], "rev-vdW-DF2": [-2.4, -1.6, -1.1], "optB88-vdW": [-0.6, -0.3, 0.0], "spread": [2.4, 1.9, 1.6]}, "other_reactions": [{"equation": "hexyne → C₆H₁₀*, with new covalent bonds", "r²SCAN+rVV10": {"top_eV": -0.08, "reaction_energy_eV": -0.85}, "notes_on_the_results": {"doubts": ["At 400 °C its product mostly falls back."]}}, {"equation": "hexyne → C₆H₉* + H*, by C–H scission, with the H going to the face's N", "r²SCAN+rVV10": {"top_eV": 0.12, "reaction_energy_eV": -0.33}, "notes_on_the_results": {"doubts": ["At 400 °C its product mostly falls back."]}}]}}, "inhibitor_layers": {"TiN(100)": {"form": "a layer of C₆H₉ from hexyne, held by C–Ti bonds (hexyne → C₆H₉* + ½ H₂)", "doubts": ["Some of these results are doubtful; see the notes after them."], "molecules_in_the_cell": 5, "molecules_per_nm2": 2.8, "height_Å": 5.1, "bonds_to_the_face": {"C–Ti": {"for_each_molecule": 2.0, "mean_Å": 2.38}}, "share_of_the_face_hidden_from_above": 0.89, "widest_opening_from_above_Å": 1.5, "widest_opening_with_one_missing_Å": 4.6, "energy_of_adding_the_first_eV": {"r²SCAN+rVV10": -0.92, "rev-vdW-DF2": -0.7, "optB88-vdW": -0.86, "spread": "0.22 eV (24%)"}, "notes_on_the_results": {"doubts": ["The program warned of the cell with 1 molecule (density in vacuum).", "The program warned of the cell with 2 molecules (density in vacuum).", "The program warned of the cell with 3 molecules (density in vacuum).", "The program warned of the cell with 4 molecules (density in vacuum).", "The program warned of the cell with 5 molecules (density in vacuum).", "The program warned of the cell with 6 molecules (density in vacuum).", "The program warned of the layer with a hole (density in vacuum)."]}}, "SiO₂": {"form": "a layer of C₆H₁₁ from hexyne, held by C–O bonds, in place of some of the face's H (hexyne + H* → C₆H₁₁*)", "doubts": ["Some of these results are doubtful; see the notes after them."], "molecules_in_the_cell": 5, "molecules_per_nm2": 3.4, "height_Å": 4.4, "bonds_to_the_face": {"C–O": {"for_each_molecule": 1.0, "mean_Å": 1.39}}, "share_of_the_face_hidden_from_above": 0.94, "widest_opening_from_above_Å": 1.2, "widest_opening_with_one_missing_Å": 4.1, "face's_protons_left_in_the_cell": {"O–H": 1}, "energy_of_adding_the_first_eV": {"r²SCAN+rVV10": -1.68, "rev-vdW-DF2": -1.61, "optB88-vdW": -1.79, "HSE06-D3(BJ)": -1.78, "ωB97M-V": -1.64, "spread": "0.18 eV (11%)"}, "notes_on_the_results": {"doubts": ["By r²SCAN+rVV10 this form wouldn't be taken up in 100 s at 100 Pa and then stay for a second, between 100 and 300 °C, so the layer may not form.", "The layer with a hole lies 0.3 eV above the best packing of as many molecules, and one of its face's atoms is 1.6 Å from its place on the clean face. So the hole may be more reactive than a site that was never filled."]}}}, "precursor_on_a_full_layer": {"SiO₂": "It wasn't calculated, since this layer isn't shown to stay at any of these temperatures, by any of the methods."}, "precursor_on_a_layer_with_one_molecule_missing": {"TiN(100)": {"cell": "1.78 nm², with 220 atoms in the slab and its layer, 2×2 k-points and a cutoff of 540 eV", "not_searched": ["No further reaction was searched, since in the learned potential the precursor reacts freely with the face itself."], "whole_molecule": {"shortest_distances_Å": {"its Cl to the face's Ti": 2.39, "its O to the face's Ti": 1.76}, "height_of_its_Mo_above_the_undisturbed_layer's_highest_heavy_atom_Å": -2.4, "bader_charge_of_the_bound_molecule_e": -1.82, "binding_energy_eV": {"r²SCAN+rVV10": -5.43, "rev-vdW-DF2": -4.37, "optB88-vdW": -4.69, "spread": "1.06 eV (20%)"}, "vibrations": "estimated", "desorption": {"log10_prefactor_per_second_at_400_C": 18.9, "log10_rate_constant_per_second": {"r²SCAN+rVV10": [-32.7, -21.2, -13.9], "rev-vdW-DF2": [-22.4, -13.2, -7.4], "optB88-vdW": [-25.6, -15.6, -9.4], "spread": [10.3, 8.0, 6.5]}}}, "fastest_reaction_by_r²SCAN+rVV10_at_400_C": {"equation": "MoOCl₄ → MoOCl₃* + Cl*", "doubts": ["Some of these results are doubtful; see the notes after them."], "sort": "scission of its Mo–Cl bond", "lengths_at_its_top_Å": {"Mo–Cl, parting": 3.44}, "barrier_eV": {"r²SCAN+rVV10": 0.62, "rev-vdW-DF2": 0.56, "optB88-vdW": 0.54, "spread": "0.08 eV (13%)"}, "top_eV": {"r²SCAN+rVV10": -4.81, "rev-vdW-DF2": -3.8, "optB88-vdW": -4.16, "spread": "1.01 eV (21%)"}, "reaction_energy_eV": {"r²SCAN+rVV10": -4.98, "rev-vdW-DF2": -3.98, "optB88-vdW": -4.34, "spread": "1.00 eV (20%)"}, "vibrations": "from the clean face and estimated", "log10_prefactor_per_second_at_400_C": 13.2, "notes_on_the_results": {"doubts": ["By r²SCAN+rVV10 at 400 °C its product mostly falls back, so its rate rests on the assumed further step, and would be higher if that is quicker."]}}, "log10_rate_of_the_fastest_reaction_per_site_per_second": {"r²SCAN+rVV10": [-4.3, -3.2, -2.5], "rev-vdW-DF2": [-3.7, -2.7, -2.1], "optB88-vdW": [-3.3, -2.5, -1.9], "spread": [1.0, 0.7, 0.6]}}, "SiO₂": "It wasn't calculated, since this layer isn't shown to stay at any of these temperatures, by any of the methods."}, "run_times": {"about": "Measured hours of all the calculations that this pair draws on, most of which other records share. A card is a GPU.", "programs": ["dft", "dft", "PET-MAD-S 1.6.0", "dft-python", "simple-dftd3 1.7"], "r²SCAN+rVV10": {"core_hours": 1437.95}, "rev-vdW-DF2": {"core_hours": 111.79}, "optB88-vdW": {"core_hours": 103.31}, "HSE06-D3(BJ)": {"core_hours": 1.26, "card_hours": 0.13}, "ωB97M-V": {"core_hours": 4.39, "card_hours": 0.25}, "searches, and other runs": {"core_hours": 437.32, "card_hours": 0.2}}}